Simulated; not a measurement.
{"formula": "C10H8O6Pb", "space_group": "C2/c", "property": "relaxed structure and formation energy", "method": {"name": "r²SCAN+rVV10", "program": "our DFT code", "known_error": "On molecular and organic crystals with hydrogen in our tests, none with a Hubbard U, it put 14 formation energies 0.1 eV per atom below their measured enthalpies, and made volumes 5% too small, on average. Its competing phases and elements may have used one too. Put on one zero, their energies agreed within 0.13 meV per atom in nine of ten, but about one magnetic run in fifty ended in another state."}, "notes": ["The values with spin–orbit coupling rest on a further run, with no atom moved. All the others leave it out. In our tests on six compounds, our DFT code and VASP differed by 0.01 eV per atom on average in the coupling's effect on the formation energy.", "The hull is built from a list of measured and predicted phases of these elements, in the same method. Most of those were relaxed by a learned potential and then loosely by DFT, which in a few left the potential's cell as it was.", "Without spin–orbit coupling, which lowers free atoms of Tl, Pb, Bi and Po, the cohesive energy is too high.", "The formation energy leaves out zero-point energy, which matters with so much hydrogen.", "An organic compound can lie far above the hull and still keep, since its bonds change only over high barriers.", "The groups are judged by their atoms' distances, and leave out bonds to metals.", "A label such as H1 counts that element's sites, in the structure's order.", "The formation energy is relative to fcc Pb, H₂ molecules, graphite and O₂ molecules.", "Our list of phases has no other structure of this formula, so none was compared.", "The gap in r²SCAN+rVV10 is typically 20 to 30% too narrow, by our tests."], "values": {"formation_energy_eV_per_atom": -0.548, "energy_above_hull_meV_per_atom": 173, "cohesive_energy_eV_per_atom": 5.19, "band_gap_eV": 4.25, "gap_is_direct": false, "least_direct_gap_eV": 4.28, "density_g_per_cm3": 2.99, "volume_Å3_per_atom": 9.57, "magnetic_order": "none", "formation_energy_with_spin_orbit_eV_per_atom": -0.535, "band_gap_with_spin_orbit_eV": 4.22, "least_direct_gap_with_spin_orbit_eV": 4.24, "covalent_groups_of_non_metals_per_formula_unit": {"C10H8O6": 1}, "dimensions_of_bonding": 1, "is_polar": false, "nearest_neighbours_Å": {"H–O": 1.0, "H–C": 1.08, "C–O": 1.25, "C–C": 1.39, "Pb–O": 2.34}, "neighbours": {"Pb": "6 O (2 at 2.34, 2 at 2.50 and 2 at 2.97 Å)", "H1, H2 and H3": "1 C at 1.08 to 1.10 Å", "H4": "1 O at 1.00 Å, facing 1 O at 1.69 Å (O–H···O 168°)", "C1 and C2": "1 H at 1.08 to 1.09 Å and 2 C at 1.39 to 1.40 Å (C–C–C 120°)", "C3": "3 C (1 at 1.39, 1 at 1.40 and 1 at 1.51 Å)", "C4": "2 O at 1.25 and 1.26 Å (124° apart) and 1 C at 1.53 Å", "C5": "1 H at 1.10 Å, 1 O at 1.42 Å and 2 C at 1.51 and 1.53 Å", "O1": "1 C at 1.26 Å and 1 Pb at 2.34 Å (C–O–Pb 124°)", "O2": "1 H at 1.00 Å, 1 C at 1.42 Å and 1 Pb at 2.50 Å (C–O–Pb 118°)", "O3": "1 C at 1.25 Å and 1 Pb at 2.97 Å (C–O–Pb 129°)"}, "shortest_distances_of_other_pairs_Å": {"Pb–C": 3.22}, "lowest_mixture_of_other_formulas": [{"formula": "H2O", "space_group": "R-3", "share_of_atoms": 0.4, "formation_energy_eV_per_atom": -1.067, "structure_is_from": "the Materials Project"}, {"formula": "C", "share_of_atoms": 0.367}, {"formula": "Pb3(CO3)2(OH)2", "space_group": "C2", "share_of_atoms": 0.2, "formation_energy_eV_per_atom": -1.428, "structure_is_from": "our own calculations"}, {"formula": "CH4", "space_group": "I-43m", "share_of_atoms": 0.033, "formation_energy_eV_per_atom": -0.258, "structure_is_from": "the Materials Project"}], "energy_above_that_mixture_meV_per_atom": 173}, "structure": {"cell": {"a": 10.048, "b": 9.712, "c": 9.966, "beta": 100.13}, "sites": [["Pb", "4e", 0, 0.2398, 0.25], ["H", "8f", 0.0995, 0.183, 0.6593], ["H", "8f", 0.1489, 0.1757, 0.923], ["H", "8f", 0.1598, 0.4271, 0.9469], ["H", "8f", 0.1746, 0.3554, 0.5346], ["C", "8f", 0.0554, 0.1028, 0.5896], ["C", "8f", 0.0832, 0.0997, 0.9578], ["C", "8f", 0.1394, 0.0032, 0.5476], ["C", "8f", 0.1816, 0.4879, 0.7467], ["C", "8f", 0.2103, 0.4901, 0.4006], ["O", "8f", 0.1198, 0.4199, 0.1707], ["O", "8f", 0.1588, 0.3608, 0.4331], ["O", "8f", 0.2224, 0.3768, 0.7042]], "relaxed_in": "r²SCAN+rVV10", "before_relaxation": {"source": "a measured one from the Crystallography Open Database", "space_group": "C2/c", "cell": {"a": 10.201, "b": 9.8, "c": 10.127, "beta": 101.05}, "sites": [["Pb", "4e", 0, 0.2463, 0.25], ["H", "8f", 0.0923, 0.1701, 0.649], ["H", "8f", 0.1351, 0.1635, 0.9314], ["H", "8f", 0.1696, 0.4344, 0.9417], ["H", "8f", 0.1723, 0.3547, 0.5135], ["C", "8f", 0.0556, 0.1018, 0.5894], ["C", "8f", 0.0806, 0.0976, 0.9592], ["C", "8f", 0.1375, 0.0026, 0.5484], ["C", "8f", 0.1816, 0.4886, 0.7477], ["C", "8f", 0.2126, 0.4925, 0.3994], ["O", "8f", 0.1193, 0.4201, 0.1733], ["O", "8f", 0.1606, 0.3634, 0.4315], ["O", "8f", 0.2229, 0.3802, 0.7034]]}}, "measured": ["Measured at an unlisted temperature: a = 10.201 Å, b = 9.800 Å, c = 10.127 Å and β = 101.05° (Inorganica Chimica Acta 401, 24, 2013; COD 1516985). The relaxed volume is 3.6% smaller. In the measured cell, the relaxed fractional coordinates put every atom but H within 0.07 Å of its measured place, and every H within 0.22 Å. A measured place of H is often rough, above all where it was found with X-rays, which hardly see H and put it too near the atom that it is bonded to."], "notes_on_the_results": {"notes": ["DFT reaches this structure both by itself and after a learned potential has taken the relaxation's first steps. No distortion of lower symmetry was looked for, except any that an order of spins or orbitals brings, so the crystal may be unstable against one.", "The strongest bonds, judged by their lengths, form chains, and the shortest contact between those is H–O at 1.69 Å. Between atoms other than H it is O–O at 2.67 Å.", "No moments survive from a start with parallel spins.", "The band gap is indirect, from the zone-boundary point k = (1, 0, 0) to Γ. The least direct gap lies at the zone-boundary point k = (0.5, 0.5, 0). Here k is in the reciprocal axes of the conventional cell."]}, "run_times": {"relaxation_and_ground_state": ["The learned potential PET-MAD, first guess at the structure, which DFT may not use (50 atoms): 26 s on 4 vCPUs (AMD EPYC).", "Our DFT code, r²SCAN+rVV10 single point, 3 runs (50 atoms): from 9 s (16 k-points) to 12 s (24 k-points, spin-polarised) on 16 vCPUs (AMD EPYC), summing to 31 s.", "Our DFT code, r²SCAN+rVV10 relaxation, 4 runs (50 atoms): from 17 s (96 k-points, 2 steps) to 24 s (24 k-points, 13 steps) on 16 vCPUs (AMD EPYC), summing to 80 s.", "Our DFT code, r²SCAN+rVV10 single point with band energies, 2 runs (50 atoms, 24 k-points): 11 s (bands at 19 k-points) and 16 s (bands at 42 k-points) on 16 vCPUs (AMD EPYC).", "Our DFT code, r²SCAN+rVV10+SOC single point with band energies (50 atoms, 16 k-points, bands at 10 k-points): 20 s on 16 vCPUs (AMD EPYC).", "Together these used 44 vCPU-minutes."]}}